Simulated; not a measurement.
{"material": "amorphous SiO₂/largely crystalline HfO₂ with an oxide layer of 50% Sn and 50% W, at 10.9×10¹⁴ cations/cm²", "family": "thinner and thicker dipole layers between amorphous silica and largely crystalline hafnia", "design": {"dopant": "W", "codopant": "Sn", "share": 50, "cations": 12}, "added_cations_1e14_per_cm2": {"Sn": 5.44, "W": 5.44}, "method": "Learned potentials made this structure. NEP89 quenched the two films, and PET-MAD relaxed them, and then, with every mass set to 25 u, melted the middle of the stack at 5000 K, held it at 3200 K for 4.5 ps, cooled it to 1400 K in 9 ps and then to 100 K, and relaxed it. r²SCAN at 500 eV (PAW, Γ point, dipole correction) then relaxed it for up to 12 steps, towards 0.12 eV/Å. Atoms tagged 0 stayed where the potentials put them, and those tagged 2 moved as one body. The undoped stacks' and crystalline oxides' values were calculated beforehand in the DFT code, with the same PAW files. A threshold shift is the vacuum step of a blank, which is the same stack with a layer of HfO₂, less this stack's. The blank's layer has as many cations as this one. What HSE06 adds to the blank is taken from a blank with eight. No cell was tested for whether bonds still join the silica to the hafnia.", "check_against_measurements": "At this dose the method failed its check. With La, Al and Y, mean shifts from the blank were 0.37 V off, where predicting no shift gives 0.29, though the three came out in the measured order. From the stack with no layer, which wasn't the check's zero, they were 0.20 V off. The measured values were interpolated or scaled from other doses, and the other elements and quantities are unchecked at this one. No measured shift was compared for Sn. No measured shift was compared for W.", "limits": "There is no silicon channel, gate metal or fixed charge, and the layer was put at the interface by hand. The potentials have no explicit long-range electrostatics. PET-MAD's energies favour large dipoles more than r²SCAN's do, so it probably exaggerates differences between layers. The slab's free faces can set its gap. The melt's height is fixed by an assumed volume for each oxide, which the added thickness mostly repeats.", "note": "This is one small glass. Its step scatters from glass to glass by 0.6 to 1.2 V, depending on the layer, so only the mean of many is a prediction. A state's shares are as the DFT code divides it among the atoms, and another division would give other shares.", "zero_of_the_shifts": "The blank only adds HfO₂ to HfO₂, which should shift nothing, yet its vacuum step lies 0.41 ± 0.05 V from that of the stack with no layer, for an unknown cause. So the zero of these shifts is unsure by about that much, and those from the blank were mostly more negative than the measured ones.", "threshold_shift_of_all_cells_V": {"mean": -0.424, "standard_error": 0.084, "cells": 115, "mean_from_the_stack_with_no_layer": -0.031}, "r2SCAN": {"vacuum_step_hafnia_less_silica_eV": -1.57, "slab_gap_eV": 2.625, "highest_filled_state_shares": {"O": 0.95, "Si": 0.0, "Hf": 0.05, "Sn": 0.0, "W": 0.0}, "lowest_empty_state_shares": {"O": 0.39, "Si": 0.0, "Hf": 0.02, "Sn": 0.09, "W": 0.5}, "threshold_shift_V": -0.038, "largest_force_left_eV_per_angstrom": 0.115, "dopants": {"Sn": {"effective_coordination_number": 5.41, "oxygen_bond_angstrom": 2.038, "share_of_its_oxygens_on_Si": 0.24, "share_of_its_oxygens_on_Hf": 0.45}, "W": {"effective_coordination_number": 4.28, "oxygen_bond_angstrom": 1.808, "share_of_its_oxygens_on_Si": 0.15, "share_of_its_oxygens_on_Hf": 0.31}}, "Si_O_Si_bridges": 42, "oxygens_on_one_Si": 12, "O_O_bonds": 0}, "structure_from_the_learned_potentials": {"cell_angstrom": [10.5, 10.5, 32.0], "elements": "O Si O O O O Si O O O Si O O O Si O O Si O Si O Si O O O Si O Si Si O Si Si O O O O Si O O O O O Si O O O O O Si Si Si Si O O O O O O O O Si O O Si Si Si O O Si O Si O Hf O O O Hf Hf Hf O O O Hf Hf O O O Hf Hf O O Hf O O O O Hf O O Hf Hf Hf O O O O O O Hf O Hf O O O O O Hf O Hf Hf O Hf O Hf O O O O O O Hf O Hf O O O O O Hf Hf O O O O O O Sn O O O O Sn O O O O O O W O Sn O O O Sn O W O O O O W W O O O O W Sn O O W Sn O O O", "tags": "101011110110010110111010100010111101110000100001001010100100000101101100222222211122122112121111122112221122211121212121212121212211221212111211111111111111111111111111111111111111111111", "positions_angstrom": [[5.711, 8.891, 13.32], [9.276, 6.598, 8.872], [1.32, 10.176, 10.232], [2.996, 5.014, 5.154], [9.647, 4.122, 10.96], [0.125, 0.092, 12.532], [8.76, 7.356, 13.516], [1.52, 9.851, 15.097], [1.563, 6.036, 6.885], [8.683, 6.387, 10.334], [0.115, 0.491, 10.939], [9.256, 2.443, 7.439], [2.486, 1.594, 8.879], [6.936, 0.729, 13.902], [8.118, 1.306, 7.328], [9.203, 0.152, 10.236], [2.841, 2.881, 12.715], [5.619, 5.34, 8.426], [3.536, 0.797, 11.225], [2.767, 0.334, 9.874], [8.16, 10.477, 17.527], [3.418, 9.474, 7.408], [5.942, 5.539, 13.81], [8.483, 7.932, 8.353], [1.181, 6.624, 15.856], [4.455, 5.193, 5.857], [5.246, 6.572, 5.495], [1.819, 4.564, 6.222], [3.872, 1.646, 12.568], [4.248, 5.209, 7.515], [5.075, 2.154, 17.582], [0.535, 3.543, 10.346], [7.682, 4.545, 16.909], [9.043, 5.891, 12.876], [0.328, 7.123, 8.818], [6.689, 9.862, 10.816], [6.889, 2.046, 12.937], [1.821, 4.385, 10.859], [0.644, 3.569, 8.726], [4.739, 2.2, 7.572], [10.146, 8.079, 6.444], [4.772, 8.794, 6.833], [6.597, 8.637, 11.923], [6.522, 4.073, 7.906], [7.016, 1.912, 6.294], [3.622, 9.763, 9.011], [6.17, 6.789, 7.953], [7.608, 1.748, 11.491], [5.922, 2.996, 6.815], [5.887, 7.631, 6.58], [7.64, 0.64, 10.282], [8.675, 8.676, 6.928], [0.06, 4.767, 17.28], [8.685, 10.321, 6.976], [0.535, 2.036, 10.896], [0.257, 4.085, 6.119], [2.465, 3.141, 6.743], [5.337, 2.32, 12.51], [2.119, 8.528, 7.262], [7.323, 1.287, 8.743], [10.026, 3.853, 7.572], [3.101, 0.407, 6.676], [5.366, 3.873, 5.555], [5.641, 5.595, 11.48], [0.922, 7.451, 7.324], [8.598, 5.234, 11.465], [7.483, 3.218, 13.874], [9.201, 5.213, 7.973], [2.761, 4.396, 12.162], [5.237, 5.285, 9.936], [3.167, 1.871, 7.423], [7.318, 8.254, 6.09], [9.791, 2.442, 25.316], [8.436, 9.446, 26.776], [3.185, 5.942, 26.786], [8.436, 5.942, 26.778], [9.804, 5.941, 25.309], [7.134, 4.19, 26.415], [9.804, 9.443, 25.308], [9.547, 5.803, 23.123], [8.9, 1.104, 21.109], [6.694, 7.596, 21.126], [1.889, 7.692, 26.416], [7.141, 7.693, 26.408], [2.171, 10.257, 18.714], [8.377, 0.706, 24.826], [5.986, 2.444, 26.844], [0.278, 2.46, 21.688], [8.062, 7.658, 22.696], [3.128, 4.185, 24.835], [9.581, 7.678, 21.366], [1.881, 0.694, 26.423], [1.808, 6.115, 22.885], [4.368, 9.386, 23.208], [5.698, 2.318, 19.056], [7.001, 5.905, 22.957], [5.536, 9.302, 21.292], [0.734, 2.442, 26.846], [5.656, 4.19, 25.031], [5.483, 2.669, 21.203], [2.925, 4.16, 22.754], [4.552, 5.943, 25.314], [0.408, 4.19, 25.033], [5.996, 5.948, 26.836], [3.42, 1.853, 20.659], [9.488, 2.499, 23.205], [3.14, 7.694, 24.832], [5.655, 0.696, 25.032], [4.539, 2.444, 25.323], [1.39, 4.148, 21.448], [2.941, 0.628, 22.66], [8.26, 5.517, 19.085], [5.997, 9.441, 26.838], [3.498, 9.864, 21.051], [5.666, 7.694, 25.02], [6.922, 2.566, 22.897], [7.134, 0.695, 26.415], [4.195, 4.302, 21.207], [4.551, 9.444, 25.316], [6.355, 9.507, 17.825], [3.177, 2.445, 26.804], [2.955, 7.801, 22.735], [8.378, 4.183, 24.827], [8.106, 4.19, 22.666], [0.744, 5.946, 26.84], [10.066, 9.903, 19.543], [3.185, 9.445, 26.788], [4.256, 2.422, 23.075], [0.408, 0.697, 25.032], [3.126, 0.706, 24.837], [5.547, 5.892, 21.435], [4.901, 9.051, 19.077], [1.883, 4.19, 26.422], [8.428, 2.444, 26.795], [4.319, 5.971, 23.177], [0.418, 7.693, 25.023], [9.488, 4.073, 21.022], [8.391, 7.695, 24.822], [7.798, 0.737, 22.791], [0.346, 5.969, 21.53], [9.448, 9.644, 23.088], [0.744, 9.44, 26.839], [5.962, 0.741, 21.579], [0.471, 5.713, 19.484], [3.193, 4.662, 15.775], [2.362, 7.238, 18.208], [3.027, 8.518, 19.578], [5.78, 6.02, 16.386], [5.358, 3.107, 16.332], [2.257, 8.551, 12.757], [8.129, 8.352, 12.387], [6.552, 4.289, 15.275], [6.759, 4.237, 21.076], [1.223, 0.666, 21.164], [4.12, 7.43, 21.044], [8.866, 2.228, 18.72], [10.218, 7.961, 13.914], [7.851, 7.34, 14.824], [0.713, 6.494, 17.764], [7.173, 10.031, 19.763], [9.623, 4.07, 18.914], [1.754, 2.311, 23.046], [5.369, 0.658, 16.887], [6.973, 9.371, 22.857], [5.846, 7.286, 14.75], [3.784, 7.214, 14.712], [8.679, 0.459, 19.213], [0.882, 2.492, 19.334], [3.784, 0.709, 13.897], [4.189, 5.112, 12.08], [5.928, 7.216, 11.478], [2.545, 5.953, 14.89], [6.863, 5.952, 17.996], [7.055, 4.758, 11.556], [1.558, 7.896, 20.929], [1.937, 5.272, 13.296], [5.638, 8.908, 15.946], [0.949, 9.286, 13.584], [0.239, 9.383, 21.556], [10.007, 7.678, 17.776], [3.389, 2.119, 17.948], [2.353, 1.448, 19.285], [5.368, 10.48, 14.768], [1.709, 9.442, 23.053], [5.563, 5.754, 19.175], [7.226, 7.708, 17.852]]}, "structure_after_r2SCAN": {"cell_angstrom": [10.5, 10.5, 32.0], "elements": "O Si O O O O Si O O O Si O O O Si O O Si O Si O Si O O O Si O Si Si O Si Si O O O O Si O O O O O Si O O O O O Si Si Si Si O O O O O O O O Si O O Si Si Si O O Si O Si O Hf O O O Hf Hf Hf O O O Hf Hf O O O Hf Hf O O Hf O O O O Hf O O Hf Hf Hf O O O O O O Hf O Hf O O O O O Hf O Hf Hf O Hf O Hf O O O O O O Hf O Hf O O O O O Hf Hf O O O O O O Sn O O O O Sn O O O O O O W O Sn O O O Sn O W O O O O W W O O O O W Sn O O W Sn O O O", "tags": "101011110110010110111010100010111101110000100001001010100100000101101100222222211122122112121111122112221122211121212121212121212211221212111211111111111111111111111111111111111111111111", "positions_angstrom": [[5.811, 8.982, 13.184], [9.276, 6.598, 8.872], [1.395, 10.186, 10.338], [2.996, 5.014, 5.154], [9.773, 4.164, 11.008], [-0.015, 0.194, 12.526], [8.858, 7.436, 13.435], [1.08, 10.305, 15.269], [1.563, 6.036, 6.885], [8.739, 6.409, 10.346], [0.148, 0.525, 10.928], [9.256, 2.443, 7.439], [2.486, 1.594, 8.879], [7.102, 0.796, 13.819], [8.118, 1.306, 7.328], [9.29, 0.175, 10.129], [2.94, 2.928, 12.674], [5.619, 5.34, 8.426], [3.65, 0.848, 11.186], [2.812, 0.353, 9.887], [8.491, 10.556, 17.222], [3.418, 9.474, 7.408], [6.114, 5.673, 13.524], [8.483, 7.932, 8.353], [1.342, 6.849, 15.628], [4.455, 5.193, 5.857], [5.246, 6.572, 5.495], [1.819, 4.564, 6.222], [3.979, 1.706, 12.521], [4.248, 5.209, 7.515], [5.321, 2.281, 17.295], [0.608, 3.554, 10.333], [7.906, 4.635, 16.587], [9.1, 5.938, 12.866], [0.328, 7.123, 8.818], [6.769, 9.882, 10.72], [7.028, 2.086, 12.826], [1.951, 4.362, 10.739], [0.644, 3.569, 8.726], [4.739, 2.2, 7.572], [10.146, 8.079, 6.444], [4.772, 8.794, 6.833], [6.7, 8.66, 11.806], [6.522, 4.073, 7.906], [7.016, 1.912, 6.294], [3.622, 9.763, 9.011], [6.17, 6.789, 7.953], [7.729, 1.763, 11.399], [5.922, 2.996, 6.815], [5.887, 7.631, 6.58], [7.722, 0.642, 10.22], [8.675, 8.676, 6.928], [0.334, 4.929, 17.005], [8.685, 10.321, 6.976], [0.606, 2.056, 10.892], [0.257, 4.085, 6.119], [2.465, 3.141, 6.743], [5.459, 2.359, 12.454], [2.119, 8.528, 7.262], [7.323, 1.287, 8.743], [10.026, 3.853, 7.572], [3.101, 0.407, 6.676], [5.366, 3.873, 5.555], [5.75, 5.613, 11.522], [0.922, 7.451, 7.324], [8.678, 5.246, 11.461], [7.676, 3.283, 13.686], [9.201, 5.213, 7.973], [2.833, 4.42, 12.071], [5.301, 5.293, 9.958], [3.167, 1.871, 7.423], [7.318, 8.254, 6.09], [10.148, 2.595, 25.009], [8.793, 9.599, 26.469], [3.542, 6.095, 26.479], [8.793, 6.095, 26.47], [10.161, 6.094, 25.002], [7.492, 4.342, 26.108], [10.161, 9.596, 25.0], [9.89, 5.947, 22.814], [9.219, 1.26, 20.781], [7.023, 7.745, 20.839], [2.246, 7.845, 26.109], [7.498, 7.846, 26.1], [2.512, 10.358, 18.436], [8.734, 0.859, 24.519], [6.343, 2.597, 26.537], [0.602, 2.601, 21.386], [8.396, 7.808, 22.396], [3.485, 4.338, 24.528], [9.916, 7.834, 21.068], [2.238, 0.847, 26.116], [2.159, 6.285, 22.589], [4.726, 9.529, 22.912], [5.971, 2.508, 18.745], [7.346, 6.055, 22.662], [5.881, 9.464, 21.01], [1.091, 2.595, 26.538], [6.014, 4.343, 24.724], [5.806, 2.819, 20.888], [3.254, 4.31, 22.458], [4.909, 6.096, 25.006], [0.765, 4.343, 24.726], [6.353, 6.1, 26.529], [3.738, 1.977, 20.318], [9.818, 2.637, 22.897], [3.497, 7.847, 24.524], [6.012, 0.849, 24.724], [4.896, 2.597, 25.015], [1.698, 4.304, 21.19], [3.278, 0.785, 22.37], [8.557, 5.587, 18.75], [6.354, 9.594, 26.53], [3.824, 9.971, 20.794], [6.024, 7.847, 24.712], [7.249, 2.719, 22.606], [7.491, 0.848, 26.108], [4.513, 4.444, 20.914], [4.908, 9.597, 25.008], [6.688, 9.611, 17.551], [3.534, 2.598, 26.497], [3.302, 7.972, 22.44], [8.735, 4.336, 24.52], [8.432, 4.332, 22.366], [1.101, 6.099, 26.533], [10.409, 10.063, 19.243], [3.542, 9.598, 26.48], [4.588, 2.561, 22.753], [0.765, 0.85, 24.725], [3.484, 0.859, 24.53], [5.877, 6.036, 21.153], [5.252, 9.191, 18.839], [2.24, 4.342, 26.115], [8.785, 2.597, 26.488], [4.666, 6.117, 22.878], [0.775, 7.846, 24.716], [9.792, 4.184, 20.707], [8.748, 7.848, 24.515], [8.142, 0.903, 22.491], [0.697, 6.134, 21.259], [9.803, 9.822, 22.769], [1.101, 9.593, 26.532], [6.293, 0.896, 21.276], [0.789, 5.808, 19.224], [3.247, 4.781, 15.61], [2.661, 7.368, 17.948], [3.377, 8.649, 19.297], [5.94, 6.049, 16.139], [5.502, 3.192, 15.993], [2.348, 9.052, 13.126], [8.232, 8.404, 12.285], [6.729, 4.391, 15.008], [7.083, 4.384, 20.779], [1.563, 0.812, 20.845], [4.435, 7.541, 20.74], [9.128, 2.366, 18.371], [10.304, 8.041, 13.843], [7.925, 7.459, 14.729], [0.996, 6.649, 17.546], [7.504, 10.185, 19.462], [9.957, 4.162, 18.627], [2.085, 2.445, 22.736], [5.671, 0.775, 16.669], [7.33, 9.53, 22.557], [5.937, 7.376, 14.581], [3.91, 7.242, 14.432], [9.009, 0.596, 18.891], [1.163, 2.646, 19.049], [3.898, 0.812, 13.878], [4.242, 5.163, 12.079], [6.028, 7.245, 11.391], [2.629, 6.041, 14.663], [7.142, 6.039, 17.707], [7.154, 4.729, 11.465], [1.886, 8.053, 20.626], [1.926, 5.314, 13.132], [5.71, 8.974, 15.806], [0.836, 9.57, 13.738], [0.578, 9.534, 21.244], [10.299, 7.835, 17.648], [3.652, 2.22, 17.648], [2.623, 1.562, 18.991], [5.51, 10.556, 14.628], [2.038, 9.597, 22.755], [5.86, 5.874, 18.9], [7.494, 7.788, 17.526]]}, "run_times": ["melt and quench of 2 cells with the learned potential PET-MAD, 64 runs (186 atoms): 2,515 to 9,291 s each on 4 vCPUs (AMD EPYC, Intel Xeon).", "r²SCAN relaxation, 127 runs (186 atoms): 167 to 864 s each on 16 vCPUs (AMD EPYC, Intel Xeon).", "HSE06 single point, 4 runs (186 atoms): 613 to 890 s each on 16 vCPUs (AMD EPYC)."]}